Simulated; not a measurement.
{"step": "chain-C6* → CCCC* + C2*", "abbreviations": {"chain-C6": "a chain of bare carbon atoms, C6"}, "face": "IrSi(011)", "about": "Part of a survey of atoms and small clusters of C, B, Si and P, some with N or O, which a precursor or co-reactant might leave in the thermal atomic layer deposition of IrSi on itself. The slab was cut from the crystal at rev-vdW-DF2's lattice (a = 5.556, b = 3.295, c = 6.265 Å), and is 7.4 Å thick, with its lowest 50% of atoms held and Si outermost. In rev-vdW-DF2 it had the lowest surface energy, by only 1 to 3%, of 38 endings of 9 low-index faces that aren't polar, each in its smallest cell, at chemical potentials midway between those of the film's equilibria with its two neighbouring solids. In rev-vdW-DF2's tests of this slab with Cl, CO and an adatom, a finer k-mesh than the energies' moved an energy of adsorption by up to 0.03 eV (1.6%), and more held layers by 0.07 eV (4.1%), where the percentages are of those energies' mean size.", "method": "Plane-wave PAW DFT in our DFT code. rev-vdW-DF2 made the structures and vibrations, from starts that learned potentials proposed, and r²SCAN+rVV10, optB88-vdW and RPBE are single points on those structures. optB88-vdW is close kin to rev-vdW-DF2, so their agreement shows little, and RPBE has no dispersion, so it binds large fragments too weakly. A star marks what is adsorbed. Each fragment is alone in its cell on a clean face, where a film that grows is crowded and rough. Energies are electronic, with no zero-point energy unless they say so. The slab is Ir48Si48, with its lowest 48 atoms held, in a cell of 1.57 nm² by 22.5 Å, with a dipole correction. Its k-mesh is 2×2 shifted for structures and 2×2 shifted for energies, which are extrapolated from a Gaussian smearing of 0.2 eV. Each energy had a search for lower electronic states. rev-vdW-DF2's also tested for a magnet, and the other methods have spin only where it found one. Wavenumbers are with the slab held still, so by the reduced mass the stretch of a bond to one of its atoms is too low, by up to about half where that atom is much the lighter. Reactants and products are each at their lowest found, and apart, from runs that aren't among those timed here. Atoms count as bonded within 1.22 times the sum of their covalent radii plus 0.1 Å, and hollows of different stacking aren't told apart.", "search": "The learned potential PET-MAD began 18 scans and 40 guesses with the bonds half made, and refined the lowest, which it also tried at 24 other places. Another learned potential climbed from 32 copies of the lowest tops. DFT tried 2 of the lowest paths, and a lower one may exist. Moves between sites and conformers are taken to be faster than the step. One calculator jumped between all these structures, which is the likely cause of any warning on its trajectory's energy.", "known_errors": ["Against 15 barriers of small molecules on Ru, Rh, Ir and NiAl, derived from measurements (three are those of functionals that match molecular beams, one of them RPBE), the mean absolute error was 0.41 eV (46% of the mean size) in rev-vdW-DF2, 0.50 (55%) in r²SCAN+rVV10, 0.35 (39%) in optB88-vdW and 0.16 (18%) in RPBE. On average rev-vdW-DF2 put the 7 from the gas 0.56 eV (77%) too low, the 5 splittings on the surface 0.29 eV (31%) too low and the 3 recombinations 0.28 eV (22%) too high. In rev-vdW-DF2, 29 differences between them of over 0.2 eV (0.87 on average) were 58% off, and 86% had the right sign. So rev-vdW-DF2 missed our pass mark (0.2 eV and 25%, with differences under 50% off and 85% right in sign). RPBE met it. Trends between faces are barely tested. No measured case had a halogen, a precursor or a large ligand, or was on Mo or a silicide.", "No measured case had B, Si, P, a bare cluster or a C–C scission, and the error in an energy of formation grows with each atom.", "A random 162 steps were searched again on PET-MAD alone, about three times as hard and from another seed. In rev-vdW-DF2 its top was over 0.1 eV lower (about 14% of a typical barrier) in 24, and that much higher in 11. Only 10 of the lower ones were converged saddles that lead to the products, and those were at most 0.5 eV lower.", "As a test of the program alone, VASP made r²SCAN+rVV10 single points on the same structures for 1099 steps of smaller fragments without spin. Its barriers differed from our DFT code's by a mean 0.004 eV (0.6% of their mean size), and by at most 0.03."], "outcome": "The top is a saddle that was converged on DFT's forces, with a negative curvature along its mode. DFT relaxations from its two sides gave the structures before and after it. Those could stop at 0.05 eV/Å, so either may be a shelf and no true minimum.", "top_above_the_reactants_eV": {"rev-vdW-DF2": 1.72, "r²SCAN+rVV10": 1.71, "optB88-vdW": 1.88, "RPBE": 2.12, "range": "0.41 eV, 22% of their mean size (0.17 eV without RPBE)"}, "reaction_energy_eV": {"rev-vdW-DF2": 0.62, "r²SCAN+rVV10": 0.42, "optB88-vdW": 0.66, "RPBE": 0.8, "range": "0.38 eV, 61% of their mean size (0.24 eV without RPBE)", "signs": "agree"}, "rates": {"about": "By transition-state theory, at kT/h over the highest in free energy of the top and the two sides, with no tunnelling, diffusion or count of equivalent paths. Where two fragments meet, a constant is per site, and is to be multiplied by both coverages. The adsorbate's atoms vibrate harmonically on a rigid slab, with imaginary modes and those under 50 cm⁻¹ raised to that, which understates the entropy of what is loosely bound.", "°C": [200, 300, 400], "forward": {"rev-vdW-DF2_zero_point_change_to_the_top_eV": -0.1, "rev-vdW-DF2_prefactor_over_the_top_at_300_°C_per_s": "4.1e+12", "log10_rate_constant_per_s": {"rev-vdW-DF2": [-4.6, -1.6, 0.6], "r²SCAN+rVV10": [-4.5, -1.5, 0.6], "optB88-vdW": [-6.4, -3.0, -0.7], "RPBE": [-9.0, -5.1, -2.5], "range": [4.5, 3.6, 3.1], "range_without_RPBE": [1.9, 1.5, 1.3]}}, "backward": {"rev-vdW-DF2_zero_point_change_to_the_top_eV": -0.05, "rev-vdW-DF2_prefactor_over_the_top_at_300_°C_per_s": "2.4e+12", "log10_rate_constant_per_s": {"rev-vdW-DF2": [1.3, 3.2, 4.6], "r²SCAN+rVV10": [-0.8, 1.5, 3.1], "optB88-vdW": [-0.1, 2.1, 3.6], "RPBE": [-1.2, 1.1, 2.8], "range": [2.5, 2.1, 1.8], "range_without_RPBE": [2.1, 1.7, 1.5]}}}, "in_rev-vdW-DF2": {"apart": {"chain-C6*": "C to 1 Si (×2); C to 2 Ir and 1 Si", "C2*": "C to 2 Ir; C to 1 Ir and 1 Si", "CCCC*": "C to 1 Si; C to 1 Ir and 1 Si"}, "along_the_path": {"before": {"eV_against_the_top_on_the_structures_mesh": -0.9, "parting_C4–C5_Å": 1.49, "bonded": "C to 1 Ir and 1 Si (×3); C to 1 Ir; C to 2 Ir"}, "top": {"eV_against_the_top_on_the_structures_mesh": 0.0, "parting_C4–C5_Å": 2.2, "bonded": "C to 1 Ir and 1 Si (×3); C to 1 Ir; C to 2 Ir"}, "after": {"eV_against_the_top_on_the_structures_mesh": -0.59, "parting_C4–C5_Å": 3.21, "bonded": "C to 1 Ir and 1 Si (×2); C to 2 Ir and 1 Si; C to 2 Ir"}}, "at_the_top": {"bonds_to_the_slab_Å": {"C1–Si(s)": [1.83], "C1–Ir(s)": [2.26], "C3–Ir(s)": [2.14], "C4–Si(s)": [1.85], "C4–Ir(s)": [2.35], "C5–Si(s)": [1.91], "C5–Ir(s)": [2.25], "C6–Ir(s)": [1.91, 2.28]}, "own_bonds_Å": {"C1–C2": 1.28, "C2–C3": 1.34, "C3–C4": 1.35, "C5–C6": 1.33}, "bader_charge_e": -2.68, "bader_charges_e": {"C1": -0.67, "C2": -0.18, "C3": -0.11, "C4": -0.7, "C5": -0.69, "C6": -0.32}, "work_function_eV": {"clean": 4.95, "with_it": 5.04}, "d_band_centre_of_the_bonded_atoms_when_clean_eV": -2.11, "largest_move_of_a_slab_atom_Å": 0.44, "wavenumbers_cm-1": "342i 182 210 223 253 293 351 373 413 429 465 514 538 598 1014 1435 1526 1785", "structure_Å": "C1 0.00 0.00 1.40; C2 -1.01 0.72 1.69; C3 -1.98 1.58 1.32; C4 -2.24 2.90 1.23; C5 -0.59 4.35 1.25; C6 0.43 3.58 0.88; Ir(s) -0.72 -0.83 -0.57; Si(s) 1.42 0.22 0.27; Ir(s) -2.80 1.08 -0.60; Ir(s) -1.15 3.49 -0.76; Si(s) -3.64 3.61 0.26; Si(s) -0.96 5.90 0.19; Ir(s) 1.51 2.64 -0.39"}}, "run_times": ["a search for a fragment's poses with the learned potential PET-MAD (102 atoms): 764 s on 16 vCPUs (Intel Xeon).", "a search for a step's saddles with the learned potential PET-MAD (102 atoms): 1,040 s on 16 vCPUs (Intel Xeon).", "rev-vdW-DF2 search for a saddle and its ends in our DFT code, with the learned potential PET-MAD choosing the steps (102 atoms): 2,410 s on 16 vCPUs (Intel Xeon).", "rev-vdW-DF2 relaxation of a slab in our DFT code (96 atoms): 55 s on 16 vCPUs (AMD EPYC).", "rev-vdW-DF2 single point on a slab in our DFT code, with a search for lower electronic states, 3 runs (96 to 102 atoms): 24 to 316 s each on 16 vCPUs (AMD EPYC).", "r²SCAN+rVV10 single point on a slab in our DFT code, with a search for lower electronic states, 2 runs (96 to 102 atoms): 118 to 126 s each on 16 vCPUs (AMD EPYC).", "optB88-vdW single point on a slab in our DFT code, with a search for lower electronic states, 2 runs (96 to 102 atoms): 24 to 59 s each on 16 vCPUs (AMD EPYC).", "RPBE single point on a slab in our DFT code, with a search for lower electronic states, 2 runs (96 to 102 atoms): 22 to 40 s each on 16 vCPUs (AMD EPYC).", "searches for saddles and their ends with a learned potential, and not DFT (102 atoms): 19 s on one shared H100.", "rev-vdW-DF2 force constants of an adsorbate by finite differences in our DFT code (102 atoms): 1,248 s on 16 vCPUs (Intel Xeon)."]}